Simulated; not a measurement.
{"formula": "Bi2WO4(TeO3)2", "space_group": "C2/c", "property": "point defect", "of": {"defect": "Bi on Te's site"}, "method": {"name": "HSE06 supercell at one k-point, with the atoms held where r²SCAN+rVV10 left them after a search in PBEsol, and corrected for its size", "program": "VASP 6.6.1, with our DFT code for the band gap and the permittivities, and pydefect 0.10.1 for the correction"}, "notes": ["Charges from +3 to −1 were calculated, in a supercell of 90 atoms whose images lie 10.4 Å apart. There, at one mean-value k-point, away from Γ, VASP relaxed 16 defect structures with PBEsol, and then, with r²SCAN+rVV10, the best at each charge that the defect held. A relaxation stops, often at its first step in the second functional, once it is predicted to gain under 4 meV more in the first or 8 meV in the second, and that gain is counted. One that runs out of steps may have up to 50 meV left. The size correction (after Kumagai and Oba) uses a static permittivity of 17 to 32 by axis.", "Only the nearest neighbours are listed, so longer bonds may be left out.", "In such a compound of Bi and W, HSE06's gap may be too wide as well as too narrow, and the levels' depths err with it.", "The remaining notes are on the crystal's structure and ground state.", "Without spin–orbit coupling, a wide gap in r²SCAN+rVV10 of an oxide of Bi is typically within about 10% of the measured edge of absorption.", "With spin–orbit coupling a gap in r²SCAN+rVV10 is usually too narrow, so it needn't be nearer the real one than the gap without."], "caution": "Some of these results are doubtful; see the notes after them.", "values": {"host_band_gap_eV": 3.9, "stable_charges": null, "transition_levels": [{"charges": "+2/-1", "above_valence_band_eV": null, "below_conduction_band_eV": null}]}, "structure": {"cell": {"a": 12.478, "b": 5.584, "c": 12.224, "beta": 91.19}, "sites": [["Bi", "8f", 0.0921, 0.2443, 0.0463], ["W", "4e", 0, 0.8142, 0.25], ["Te", "8f", 0.1928, 0.2682, 0.3581], ["O", "8f", 0.0021, 0.0961, 0.8998], ["O", "8f", 0.0761, 0.3942, 0.4383], ["O", "8f", 0.1101, 0.3849, 0.7409], ["O", "8f", 0.1156, 0.1096, 0.2453], ["O", "8f", 0.2186, -0.0024, 0.4499]], "relaxed_in": "r²SCAN+rVV10", "starting_structure": "a calculated one from the Materials Project"}, "ground_state": {"method": "r²SCAN+rVV10", "program": "our DFT code", "energy_above_hull_meV_per_atom": 0, "magnetic_order": "none"}, "notes_on_the_results": {"notes": ["VASP then ran HSE06 on three of the defect's structures and on the perfect cell, with the atoms held. Those are the states that were stable in r²SCAN or might become so, and the hybrid hasn't tested any other charge. The valence-band top is the perfect cell's highest level, moved by r²SCAN's step from its k-point to the true top, and the gap of 3.9 eV is HSE06's by our DFT code. These values leave out spin–orbit coupling, which narrows the ground state's gap by 0.27 eV.", "The study in r²SCAN has these doubts. The closed shell at a charge of +1 came out unstable beside a stable open one, from whose structure it wasn't started. So a lower form or spin of it may have been missed, and its energy and levels aren't settled. A charge of 0 may be stable too, since there is only a bound on its energy. The hybrid ran only on its structures, so a level beside a charge of +1 isn't settled here either.", "As the Fermi level rises through the gap, the defect's charge seems to go from +2 to −1. (+2/−1) isn't settled: at a charge of 0, the search for a trapped hole found only one that has at most a quarter of its orbital on any one atom, and whose depth this method can't give. Such a carrier can still be a small polaron that one atom shares with its neighbours. By r²SCAN or r²SCAN+rVV10, with the self-interaction taken out, most that we examined had over two thirds of their orbital on seven atoms. Whatever that state's energy, the charges +1 and −1 cross 0.33 eV above the valence-band top and 3.57 eV below the conduction-band bottom, so the acceptor level is at least that deep. The charge of +2 may not be stable at all, since the state at a charge of 0 may lie lower.", "Counting from the valence-band top, the study from r²SCAN+rVV10's energies, in the same gap, has (+2/−1) unsettled at 0.36 eV. Not all of that study's levels are settled.", "At a charge of −1, it has 3 O at 2.13 to 2.19 Å, where Te had 3 O at 1.90 Å. At a charge of +2, with one unpaired electron and 88% of the atoms' spin on two O, it has 5 O at 2.11 to 2.50 Å, where Te had 3 O at 1.90 Å, and lies 0.8 Å off the site, and one O atom has moved 1.3 Å off its site, and two O have formed a bond of 1.35 Å.", "At a charge of +2, HSE06 leaves a force of 1.5 eV/Å, net of any in the perfect cell, on an atom, so that state might gain up to some tenths of an eV by relaxing.", "These further numbers aren't settled. By HSE06's own states, at +2, +1 and −1, (+2/−1) lies 0.45 eV above the valence-band top.", "The remaining notes are on the crystal's structure and ground state.", "The ground state's band edges weren't searched for again with spin–orbit coupling, so its gap with that may be too wide."], "on_the_method": {"known_error": "This sort of defect wasn't checked systematically, but donors' levels deeper than 0.1 eV were 0.3 eV from measured ones on average, and anion vacancies' 0.5 eV."}}, "run_times": {"this_property": ["Our DFT code, r²SCAN single point (30 atoms, 24 k-points): 17 s on 4 vCPUs (AMD EPYC).", "Our DFT code, r²SCAN single point (30 atoms, 108 k-points): 17 s on 16 vCPUs (AMD EPYC).", "Our DFT code, r²SCAN single point with band energies, 2 runs (30 atoms, 24 k-points): 10 s (bands at 44 k-points) and 10 s (bands at 12 k-points) on 16 vCPUs (AMD EPYC).", "Our DFT code, HSE06 single point with band energies (30 atoms, 24 k-points, bands at 1 k-point): 2.9 min on 16 vCPUs (AMD EPYC).", "Our DFT code, r²SCAN single point with band energies (30 atoms, 60 k-points, bands at 4 k-points): 19 s on 16 vCPUs (Intel Xeon).", "Our DFT code, r²SCAN DFPT Γ-point phonons, permittivity and Born charges with their ground state (30 atoms, 24 k-points, further k-points of its own for the field's response): 1.8 min on 16 vCPUs (Intel Xeon).", "pydefect, finite-size charge corrections, 28 runs: 2 to 4 s each on 4 vCPUs, summing to 65 s.", "Its runs, timed or not, include those on the perfect crystal, and the semilocal search for the defect's structures."]}}